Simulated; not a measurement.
{"formula": "Mg3HgO4", "space_group": "Pmn2_1", "property": "dielectric response", "method": {"name": "r²SCAN perturbation theory, at 0 K", "program": "dft", "known_error": "In our tests against measurements, in r²SCAN, electronic permittivities of main-group and closed-shell compounds were typically 4% too high (65 crystals), and static ones under 20 were 4% off (85, mostly measured at room temperature)."}, "notes": ["The indices and the reflectance, at normal incidence, hold well below the gap and above the vibrations, and the polarisability is by Clausius and Mossotti's relation. A single permittivity is a mean over directions, and the single index and the reflectance follow from the mean electronic permittivity. The principal indices are listed lowest first, and the birefringence is their spread.", "Tensors have x along a and y in the plane of a and b, and a Born tensor is that of the atom at its site's listed position, with a row for each direction of the field. An element's sites are numbered in the structure's order.", "The listed frequencies are harmonic, at Γ and transverse, with each degenerate set given once. Stability away from Γ wasn't calculated.", "The static permittivity is for a cell that keeps its shape, so it leaves out any part from a piezoelectric strain.", "The values leave out spin–orbit coupling.", "The remaining notes are on the crystal's structure and ground state.", "The gap in r²SCAN is typically 20 to 30% too narrow, by our tests."], "structure": {"cell": {"a": 6.709, "b": 5.802, "c": 5.372}, "sites": [["Mg", "2a", 0, 0.1748, 0], ["Mg", "4b", 0.2488, 0.6645, 0.9991], ["Hg", "2a", 0, 0.8349, 0.4976], ["O", "2a", 0, 0.2065, 0.3661], ["O", "2a", 0, 0.8409, 0.9268], ["O", "4b", 0.225, 0.3499, 0.8647]], "relaxed_in": "r²SCAN", "starting_structure": "a calculated one from the Alexandria database"}, "values": {"static_permittivity": 8.43, "electronic_permittivity": 3.81, "ionic_permittivity": 4.62, "refractive_index": 1.95, "principal_refractive_indices": [1.916, 1.949, 1.987], "birefringence": 0.071, "reflectance_below_the_gap": 0.104, "electronic_polarisability_Å3_per_formula_unit": 12.1, "static_permittivity_tensor": [[7.92, 0, 0], [0, 7.76, 0], [0, 0, 9.61]], "electronic_permittivity_tensor": [[3.8, 0, 0], [0, 3.67, 0], [0, 0, 3.95]], "born_charges_e": [{"site": "Mg1", "mean": 1.84, "tensor": [[2.02, 0, 0], [0, 1.63, -0.16], [0, 0.32, 1.87]]}, {"site": "Mg2", "mean": 1.91, "tensor": [[1.81, -0.15, -0.26], [0.34, 2.01, 0.06], [0.26, -0.19, 1.9]]}, {"site": "Hg", "mean": 2.33, "tensor": [[2.27, 0, 0], [0, 2.2, -0.01], [0, -0.03, 2.5]]}, {"site": "O1", "mean": -1.96, "tensor": [[-1.76, 0, 0], [0, -2.21, 0.19], [0, 0.06, -1.92]]}, {"site": "O2", "mean": -1.98, "tensor": [[-1.77, 0, 0], [0, -1.71, -0.01], [0, 0.01, -2.47]]}, {"site": "O3", "mean": -2.02, "tensor": [[-2.19, 0.31, -0.16], [0.02, -1.97, 0.11], [-0.1, 0.03, -1.89]]}], "infrared_active_frequencies_cm-1": [59, 65, 104, 114, 119, 179, 207, 213, 295, 301, 314, 340, 348, 353, 360, 378, 396, 402, 414, 418, 422, 453, 482, 502, 512, 514, 519, 522, 525, 536, 537, 539, 546, 552, 578], "permittivity_that_each_adds": [0.0, 0.0, 0.2, 0.61, 0.26, 0.0, 0.07, 0.03, 0.04, 0.0, 0.0, 0.22, 0.0, 0.11, 0.42, 0.04, 0.2, 0.52, 0.4, 0.08, 0.0, 0.09, 0.05, 0.06, 0.21, 0.23, 0.1, 0.17, 0.18, 0.08, 0.08, 0.01, 0.05, 0.01, 0.09], "other_optical_frequencies_cm-1": [55, 141, 203, 261, 304, 373, 498, 525, 533, 549], "highest_polar_longitudinal_frequency_cm-1": 662}, "ground_state": {"method": "r²SCAN", "program": "dft", "energy_above_hull_meV_per_atom": 128, "magnetic_order": "none"}, "notes_on_the_results": {"notes": ["Of the 4.62 that the ions add to the mean permittivity, 0.61 comes from the vibration at 114 cm⁻¹ (kinetic energy 40% Hg, 34% Mg and 27% O), 0.52 from that at 402 cm⁻¹ (82% O and 17% Mg) and 0.42 from that at 360 cm⁻¹ (82% O and 17% Mg). The lowest vibration that adds 0.1 or more is at 104 cm⁻¹ (38% Mg, 36% Hg and 26% O), and adds 0.20. The polar vibrations' mean frequency, weighted by what each adds and taken over inverse squares, is 210 cm⁻¹.", "The lowest optical vibration's kinetic energy is 92% Hg, and the highest one's 74% O and 26% Mg."]}, "run_times": {"this_property": ["r²SCAN DFPT Γ-point phonons, permittivity and Born charges with their ground state (16 atoms, 72 k-points, further k-points of its own for the field's response): 7 s on one H100 GPU."]}}